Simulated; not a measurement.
{"formula": "Mg2Cr3O8", "space_group": "P6_3mc", "property": "effective masses", "method": {"name": "r²SCAN+U without spin–orbit coupling or phonons, as the bare bands' conductivity masses, averaged over each edge's carriers at 300 K", "program": "The DFT code and BoltzTraP2 26.3.1"}, "notes": ["A carrier's mass is the harmonic mean over directions.", "The distance to the next band is the least at one k-point, among the states within 0.1 eV of the edge.", "A density-of-states mass is that of one band with both spins which would hold as many carriers.", "The moments are held in their order, which a real crystal may have lost at 300 K. Another order, even of nearly the same energy, can halve or double a heavy mass.", "These masses can depend strongly on the U, and with the same U two codes differed by a quarter in one of our tests. Real carriers in such a crystal may hop as small polarons, which are left out.", "Coordinates of k are in the reciprocal axes of the conventional cell.", "The remaining notes are on the crystal's structure and ground state.", "r²SCAN+U can choose the wrong magnetic order, or give one to a crystal that really has none."], "caution": "Some of these results are doubtful; see the notes after them.", "values": {"electron_mass_mₑ": 4.8, "electron_masses_by_direction_mₑ": {"in the ab plane": 3.4, "along c": 32}, "electron_density_of_states_mass_mₑ": 8.0, "effective_density_of_conduction_states_at_300_K_per_cm3": 5.7e+20, "conduction_bottom_at": "near k = (0.32, 0.29, 0)", "distance_to_the_next_conduction_band_of_its_spin_eV": 0.0, "distance_to_the_conduction_bottom_of_the_other_spin_eV": 1.88, "hole_mass_mₑ": 7.4, "hole_masses_by_direction_mₑ": {"in the ab plane": 6.5, "along c": 10}, "hole_density_of_states_mass_mₑ": 7.8, "effective_density_of_valence_states_at_300_K_per_cm3": 5.4e+20, "valence_top_at": "M", "distance_to_the_next_valence_band_of_its_spin_eV": 0.0, "distance_to_the_valence_top_of_the_other_spin_eV": 1.07}, "structure": {"cell": {"a": 5.783, "c": 9.323}, "sites": [["Mg", "2b", "1/3", "2/3", 0], ["Mg", "2b", "1/3", "2/3", 0.402], ["Cr", "6c", 0.163, 0.837, 0.6787], ["O", "2a", 0, 0, 0.069], ["O", "2b", "1/3", "2/3", 0.7903], ["O", "6c", 0.1631, 0.8369, 0.273], ["O", "6c", 0.4805, 0.5195, 0.5595]], "relaxed_in": "r²SCAN+U (U = 1 eV on Cr)", "starting_structure": "a calculated one from the Materials Project"}, "ground_state": {"method": "r²SCAN+U", "program": "dft", "energy_above_hull_meV_per_atom": 72, "magnetic_order": "ferromagnetic"}, "notes_on_the_results": {"notes": ["The gap of these bands, 0.58 eV, is well under HSE06's, 2.06, but HSE06 can overstate the gaps of such compounds, so either may be the nearer.", "The real crystal may be a metal, without these band edges.", "The remaining notes are on the crystal's structure and ground state.", "In our tests on oxides of tetravalent or pentavalent Cr, so narrow a gap in r²SCAN with a U was typically a quarter of HSE06's. So it may be several times too narrow, though the only one that we could set against measurement was too wide."], "on_the_method": {"known_error": "We have no test on magnets or on bands as narrow as its electrons' and holes', whose masses depend strongly on the functional and the U, and whose real carriers often hop as small polarons."}}, "run_times": {"this_property": ["r²SCAN+U single point with band energies, 5 runs (26 atoms, 196 k-points, spin-polarised): from 19 s (bands at 1 k-point) to 2.7 min (bands at 320 k-points) on 16 vCPUs (AMD EPYC), summing to 7.0 min.", "BoltzTraP2, band interpolation and Boltzmann transport (26 atoms, 10 bands, 85 irreducible k-points): 6 s on 4 vCPUs (AMD EPYC).", "Together these used 1.9 vCPU-hours."]}}